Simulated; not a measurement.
{"title": "HF breaking the Si–O back bond of (*O)₃Si(CH₃), on amorphous SiO₂ with 4.1 Si–CH₃ per nm², at site 1", "sort": "cleavage of a back bond", "process": "chemical etching, by neutral molecules or atoms in a vacuum, with no ions, light or solvent", "equation": "(*O)₃Si(CH₃) + HF(g) → (*O)₂SiF(CH₃) + *OH", "notation": "A star marks an atom that is bound to the rest of the solid, a dot a dangling bond, and (g) one molecule or atom in the gas.", "surface": "amorphous SiO₂ with 4.1 Si–CH₃ per nm². The values are those of this slab's site 1 alone, and a glass's other sites can differ widely, even with the same formula.", "molecules": ["HF, hydrogen fluoride"], "series": [{"series": "A molecule breaks one of a surface atom's bonds (the proton's relay: none; the surface: amorphous SiO₂ with 4.1 Si–CH₃ per nm²; the site: 1; the bond: to *O (a back bond); the atom's end groups: (CH₃); the atom's bonds to the solid: 3)", "what_changes": "the etchant", "here": "HF"}, {"series": "A molecule breaks one of a surface atom's bonds (the etchant: HF; the surface: amorphous SiO₂ with 4.1 Si–CH₃ per nm²; the site: 1; the bond: to *O (a back bond); the atom's end groups: (CH₃); the atom's bonds to the solid: 3)", "what_changes": "the proton's relay", "here": "none"}, {"series": "A molecule breaks one of a surface atom's bonds (the etchant: HF; the proton's relay: none; the atom's end groups: (CH₃); the atom's bonds to the solid: 3; the kind of bond: one to the solid)", "what_changes": "the surface and its site", "here": "amorphous SiO₂ with 4.1 Si–CH₃ per nm²; site 1; (*O)₃Si(CH₃); bond to *O (a back bond)"}], "method": {"slab": "The slab was cut from a glass that the learned potential PET-MAD-S 1.6 quenched from the melt, and that r²SCAN+rVV10 relaxed to zero stress. Its lower part is held, and the cut bonds there are capped with H or OH. That potential chose which silanols to condense, and annealed the top, and r²SCAN+rVV10 then chose among several forms. CH₃ took the place of every silanol's OH, and one Si bears two. For this record DFT relaxed all but the 34 held atoms of the slab's 113 (Si₂₉C₆H₂₄O₅₄), in a periodic cell of 12.05 by 12.04 Å at 91° (1.45 nm²) that is 25 Å high. The cell's sides and the held atoms' places were set beforehand, with our DFT code, another plane-wave PAW code.", "dft": "Plane-wave PAW DFT in VASP 6.6.1, with a cutoff of 500 eV, the Γ point alone, Gaussian smearing of 0.01 eV and a dipole correction. Each gas is one molecule in a box, at the same cutoff. The PAW datasets are VASP's C_GW_new, F_GW_new, H_GW, O_GW_new and Si, whose projectors are applied in real space on slabs. Structures were converged on r²SCAN+rVV10's own forces, to 0.03 eV/Å unless a doubt says otherwise, by our optimiser, in which a learned potential only chooses the next point. Each energy is then a single point from a fresh start, with its total moment held at a whole number. Where a closed shell on a slab had orbitals that polarise easily, or a narrow gap, a start with opposed moments was tried too, and a triplet if that won, if the gap was narrow or, in r²SCAN+rVV10, if one atom had filled and empty levels close together. A molecule with a small gap was tried at other total moments. Other methods began from r²SCAN+rVV10's moments, and on a slab kept an open shell's total. The lowest state is given, and that search can miss a lower one. The values in HSE06-D3(BJ), rev-vdW-DF2 and RPBE are such single points on r²SCAN+rVV10's structures, and not those methods' own minima or saddles. RPBE has no dispersion term, so can put a state that dispersion binds, as it does a large adsorbed molecule, far too high. Short launches in RPBE start each run, seed its spins, and print the charges of r²SCAN+rVV10's orbitals, which they then hold still. Their energies and forces, of which VASP can warn, aren't used. HSE06's exact exchange is on VASP's coarser grid (PRECFOCK = Fast), which by an estimate puts about 1% of such cases off by 0.02 to 0.05 eV, or over 10% of a small value.", "search": "Paths were searched with the potential PET-MAD (PET-MAD-S 1.6, learned from r²SCAN without spin), with D3(BJ) added. From 3 choices of reacting atoms it relaxed 108 poses with the bonds half made, tried to climb from 14 of them to saddles, and drove the bonds from 10 other starts, and found 23 paths, repeats included. 5 of the lowest paths were then tried in DFT. The record gives one that runs downhill from the gas if there is one, and otherwise the lowest, preferring those without side reactions. Each saddle has a negative curvature in DFT, and was followed down on both sides. A lower path, or another reaction altogether, may exist. Any barrier between the gas and the path's start wasn't searched for in DFT. Beside those counts, a second search from 35 new starts, with another learned potential, offered DFT two further paths. The path that is given came from it. The lowest product was also sought by a second search, from new starts.", "clusters": "A value “on a cluster” is the slab's in HSE06-D3(BJ), plus the named method's less HSE06-D3(BJ)'s on CH9FO3Si2, which is cut from each structure around the reacting atoms, with H on its 5 cut bonds. A gas is its own cluster. Those runs are PySCF's, all-electron and scalar-relativistic (X2C), with density fitting and no counterpoise correction. The functionals are in x2c-TZVPPall with added diffuse functions, and the VV10 and rVV10 terms are evaluated on densities that were converged without them. CCSD(T) is on restricted Hartree–Fock orbitals in x2c-TZVPPall, with a frozen core, and without the empty natural orbitals that MP2 and HSE06 hardly fill. MP2 adds those orbitals and the step to x2c-QZVPPall with diffuse functions, without extrapolating. Whatever the cluster leaves out, such as most of a molecule's binding by dispersion, stays the hybrid's. As a test of the cut, the change from r²SCAN+rVV10 to HSE06-D3(BJ) in the barrier differs by 0.01 eV between cluster and slab, or 1% of that value. In six steps of deposition, ωB97M-V's values on a cluster lay a mean 0.07 eV (6%) from its values on the whole slab in our DFT code, mostly binding more, and 0.19 eV (25%) for one adsorption.", "zero_point_terms": "They are harmonic, from the vibrations of 11 atoms at and around the reacting bonds, with all the others held. DFT's are from central differences of 0.03 Å, which soften the turning of an X–H, so that a free H₂'s or HF's reads up to about 200i cm⁻¹. "}, "known_errors": ["Where 17 saddles from the same search were set against experiments, mostly for small molecules on silicon and metals, r²SCAN+rVV10's energy from the gas was off by 0.38 eV on average (70% of their mean size), and too low in 16. Against seven measured activation energies of eliminations from silanes, halodisilanes and germanes in the gas, r²SCAN+rVV10 with zero-point terms was off by 0.18 eV on average (8%), and missed our mark on the changes between like reactions (0.28 eV off, or about 100% of their mean size). On those molecules ωB97M-V (7%) and CCSD(T) (5%) met our marks. The highest step of one atom's removal didn't predict the measured activation energies of eight whole etches of Si and SiO₂, and missed our mark. Three of those, all by halogens or their atoms, had a stage for which no path to a stable product was found, and the other five were off by 0.8 eV on average (about 80%). These checks, and any counts of repeated searches, are from calculations in our DFT code, another code. The quickest 26 of 28 steps that were searched afresh in both codes had the same sort of outcome, though in one a search found only a part of the path. Their r²SCAN+rVV10 barriers and other energies differed by a mean 0.018 eV (under 2%), and by at most 0.05 eV but for two reaction energies (0.13 and 0.28 eV), whose searches probably found different products. The other 2 weren't compared.", "In a random 44 steps with a whole barrier, a harder search from another seed moved that by a mean 0.04 eV (3%), and lowered no highest saddle by over 0.05 eV, but in two it found only a barrier 0.3 or 0.5 eV (5 or 48%) higher. Of eight with a partial or stray path, it lowered one by 1.05 eV (75% of those barriers' mean). Of 11 with no barrier, it gave a saddle in one. ", "Energies are electronic ones, extrapolated to no smearing, with no zero-point, thermal or entropy terms and no spin–orbit coupling. They hold for this slab and coverage, and the slab's size wasn't varied for this case."], "doubts": ["This is one patch of 1.5 nm² of one glass, whose sites differ from each other and from other patches'. It has strained small rings, and hollows about 5 Å deep. Its CH₃ are crowded, so taking one off can also release strain."], "reacting_bonds": {"mechanism_searched": "The reacting Si atom gains F, and the O atom from which it parts gains H.", "site_and_mechanism": "directly", "bonds_to_form": ["Si79–F114", "O70–H115"], "bonds_to_break": ["F114–H115", "Si79–O70"]}, "outcome": "One saddle was found on the path.", "values": [{"quantity": "barrier", "definition": "The energy of the saddle less that of the path's start.", "eV": {"r²SCAN+rVV10": 1.1, "CCSD(T) on a cluster": 1.28, "HSE06-D3(BJ)": 1.2, "rev-vdW-DF2": 1.05, "RPBE": 1.23, "ωB97M-V on a cluster": 1.17}, "agreement": "The slab's 3 methods with dispersion span 0.15 eV, or 14% of r²SCAN+rVV10's value.", "zero_point_term_to_add_eV": {"r²SCAN+rVV10": -0.04}}, {"quantity": "saddle's energy from the gas", "definition": "The energy of the saddle less that of the reactants apart. It's negative where the saddle lies below the gas's level.", "eV": {"r²SCAN+rVV10": 0.68, "CCSD(T) on a cluster": 0.93, "HSE06-D3(BJ)": 0.81, "rev-vdW-DF2": 0.65, "RPBE": 1.05, "ωB97M-V on a cluster": 0.8}, "agreement": "The slab's 3 methods with dispersion agree on the sign, and span 0.16 eV, or 24% of r²SCAN+rVV10's value. RPBE, without dispersion, has the same sign as r²SCAN+rVV10.", "zero_point_term_to_add_eV": {"r²SCAN+rVV10": 0.02}}, {"quantity": "reverse barrier", "definition": "The energy of the saddle less that of the path's end.", "eV": {"r²SCAN+rVV10": 0.88, "CCSD(T) on a cluster": 1.0, "HSE06-D3(BJ)": 0.89, "rev-vdW-DF2": 0.8, "RPBE": 1.08, "ωB97M-V on a cluster": 0.91}, "agreement": "The slab's 3 methods with dispersion span 0.09 eV, or 10% of r²SCAN+rVV10's value.", "zero_point_term_to_add_eV": {"r²SCAN+rVV10": -0.04}}, {"quantity": "adsorption energy", "definition": "The energy of the path's start less that of the reactants apart. It's negative where the gas binds, before it reacts. Only places near the reacting sites were searched.", "eV": {"r²SCAN+rVV10": -0.43, "CCSD(T) on a cluster": -0.35, "HSE06-D3(BJ)": -0.38, "rev-vdW-DF2": -0.4, "RPBE": -0.18, "ωB97M-V on a cluster": -0.37}, "agreement": "The slab's 3 methods with dispersion agree on the sign, and span 0.05 eV, or 12% of r²SCAN+rVV10's value. RPBE, without dispersion, has the same sign as r²SCAN+rVV10.", "zero_point_term_to_add_eV": {"r²SCAN+rVV10": 0.07}}, {"quantity": "reaction energy", "definition": "The energy of the path's end less that of the reactants apart. It's negative where the step releases energy. The product is the minimum in which this path ends, and may not be the lowest.", "eV": {"r²SCAN+rVV10": -0.21, "CCSD(T) on a cluster": -0.07, "HSE06-D3(BJ)": -0.08, "rev-vdW-DF2": -0.15, "RPBE": -0.03, "ωB97M-V on a cluster": -0.11}, "agreement": "The slab's 3 methods with dispersion agree on the sign, and span 0.13 eV, or 62% of r²SCAN+rVV10's value.", "zero_point_term_to_add_eV": {"r²SCAN+rVV10": 0.07}}, {"quantity": "reaction energy to the lowest product found", "definition": "The same equation's energy, to the lowest product of a separate search over sites and conformers, which a learned potential proposed and DFT relaxed. No path to that product was calculated. This case's series take this value. Its route or site: directly. In it O68 is bonded to H115 and Si62; Si79 is bonded to F114, O80, O70 and C90; F114 is bonded to Si79; H115 is bonded to O68.", "eV": {"r²SCAN+rVV10": -2.15, "HSE06-D3(BJ)": -2.07, "rev-vdW-DF2": -2.04, "RPBE": -2.0}, "agreement": "The slab's 3 methods with dispersion agree on the sign, and span 0.11 eV, or 5% of r²SCAN+rVV10's value. RPBE, without dispersion, has the same sign as r²SCAN+rVV10."}], "rate_constants": {"about": "log₁₀ of rates in s⁻¹ over one saddle at one site, by harmonic transition-state theory. Each takes its method's energies, and r²SCAN+rVV10's quantum vibrations of the atoms that the zero-point terms cover, with those under 50 cm⁻¹ raised to that. The spread is that of the methods with dispersion. It isn't the whole error, since tunnelling, other paths, anharmonic motion and the other atoms' entropy are left out. None is given where a barrier is too low for the theory, or from a molecule that the method binds by under 3kT. They haven't been checked against measurements, and aren't rates of growth or etching.", "tables": [{"of": "From the gas over the saddle. It's for a free site and an ideal gas at 1 Torr, and holds while adsorbed molecules mostly desorb again. None is given where they would mostly fill the site.", "rates": [{"celsius": 25, "log10_per_second": {"r²SCAN+rVV10": -9.0, "CCSD(T) on a cluster": -13.2, "HSE06-D3(BJ)": -11.3, "rev-vdW-DF2": -8.5, "RPBE": -15.2, "ωB97M-V on a cluster": -11.1}, "spread_in_decades": 4.7}, {"celsius": 250, "log10_per_second": {"r²SCAN+rVV10": -4.1, "CCSD(T) on a cluster": -6.5, "HSE06-D3(BJ)": -5.4, "rev-vdW-DF2": -3.9, "RPBE": -7.7, "ωB97M-V on a cluster": -5.3}, "spread_in_decades": 2.6}, {"celsius": 600, "log10_per_second": {"r²SCAN+rVV10": -1.5, "CCSD(T) on a cluster": -2.9, "HSE06-D3(BJ)": -2.3, "rev-vdW-DF2": -1.3, "RPBE": -3.6, "ωB97M-V on a cluster": -2.2}, "spread_in_decades": 1.6}]}, {"of": "From the path's start over the saddle. The molecule can desorb instead, so this doesn't rank gases by how readily they react.", "rates": [{"celsius": 25, "log10_per_second": {"r²SCAN+rVV10": -6.1, "CCSD(T) on a cluster": -9.1, "HSE06-D3(BJ)": -7.7, "rev-vdW-DF2": -5.2, "RPBE": -8.3, "ωB97M-V on a cluster": -7.3}, "spread_in_decades": 3.9}, {"celsius": 250, "log10_per_second": {"r²SCAN+rVV10": 1.5, "CCSD(T) on a cluster": -0.3, "HSE06-D3(BJ)": 0.5, "rev-vdW-DF2": 2.0, "RPBE": null, "ωB97M-V on a cluster": 0.8}, "spread_in_decades": 2.3}, {"celsius": 600, "log10_per_second": {"r²SCAN+rVV10": 5.5, "CCSD(T) on a cluster": 4.4, "HSE06-D3(BJ)": 4.9, "rev-vdW-DF2": 5.8, "RPBE": null, "ωB97M-V on a cluster": 5.1}, "spread_in_decades": 1.4}]}, {"of": "Backwards from the path's end over the saddle.", "rates": [{"celsius": 25, "log10_per_second": {"r²SCAN+rVV10": -2.5, "CCSD(T) on a cluster": -4.4, "HSE06-D3(BJ)": -2.6, "rev-vdW-DF2": -1.0, "RPBE": -5.8, "ωB97M-V on a cluster": -2.9}, "spread_in_decades": 3.4}, {"celsius": 250, "log10_per_second": {"r²SCAN+rVV10": 3.5, "CCSD(T) on a cluster": 2.4, "HSE06-D3(BJ)": 3.4, "rev-vdW-DF2": 4.3, "RPBE": 1.6, "ωB97M-V on a cluster": 3.2}, "spread_in_decades": 1.9}, {"celsius": 600, "log10_per_second": {"r²SCAN+rVV10": 6.6, "CCSD(T) on a cluster": 5.9, "HSE06-D3(BJ)": 6.5, "rev-vdW-DF2": 7.1, "RPBE": 5.4, "ωB97M-V on a cluster": 6.4}, "spread_in_decades": 1.2}]}]}, "states": {"about": "All of these are r²SCAN+rVV10's, unless a key names another method. An atom's number is its place in the cell, and a bonded neighbour is any atom within about 1.3 times the sum of the covalent radii, which at a saddle can be a mere contact. Energies count from the surface before the step, with any arriving gas far away. An imaginary wavenumber is from DFT's curvature along a direction that the optimiser's model gave, so its size is roughly a lower limit. Stiff vibrations are the harmonic ones above 1300 cm⁻¹, of the atoms around the reacting bonds alone. A slab's gap and edges are those of the whole thin slab at its k-points, surface states and underside included, so they aren't the material's own. Where a molecule has no bound empty level, its LUMO is a state of its box. The dipole is the whole cell's, and is positive where its positive end is on top. Bader's charges are from VASP's smooth valence density, in basins that critic2 found, and in tests lay up to 0.23 e from those of our DFT code (about 6% of Si's, and 10% of H's). ", "in_order": [{"state": "the surface before the step", "is": "a minimum", "lengths_Å": {"Si79–O70": 1.62}, "stiff_vibrations_per_cm": [1447, 1453, 3032, 3105, 3135], "bonded_neighbours_Å": {"O70": "Si79 1.62, Si72 1.65", "Si79": "O70 1.62, O80 1.64, O68 1.67, C90 1.85"}, "bader_charges_e": {"O70": -1.63, "Si79": 3.11}, "gap_eV": {"r²SCAN+rVV10": 6.14, "HSE06-D3(BJ)": 6.96}, "band_edges_from_the_vacuum_eV": {"r²SCAN+rVV10": {"highest_filled": -7.25, "lowest_empty": -1.11}, "HSE06-D3(BJ)": {"highest_filled": -7.94, "lowest_empty": -0.98}}, "dipole_e_Å": 0.11, "angles_deg": {"Si79–O70–Si72": 124}}, {"state": "the arriving gas", "is": "a molecule of HF", "lengths_Å": {"F114–H115": 0.92}, "stiff_vibrations_per_cm": [4055], "bonded_neighbours_Å": {"F114": "H115 0.92", "H115": "F114 0.92"}, "bader_charges_e": {"F114": -0.77, "H115": 0.77}, "homo_lumo_gap_eV": {"r²SCAN+rVV10": 9.72, "HSE06-D3(BJ)": 10.73}}, {"state": "the path's start", "is": "a minimum", "energy_eV": -0.43, "lengths_Å": {"Si79–F114": 3.55, "O70–H115": 1.72, "F114–H115": 0.94, "Si79–O70": 1.64}, "stiff_vibrations_per_cm": [1445, 1451, 3034, 3106, 3141, 3578], "bonded_neighbours_Å": {"O70": "Si79 1.64, Si72 1.68", "Si79": "O80 1.64, O70 1.64, O68 1.67, C90 1.85", "F114": "H115 0.94", "H115": "F114 0.94"}, "bader_charges_e": {"O70": -1.62, "Si79": 3.11, "F114": -0.84, "H115": 0.8, "sum over the atoms from the gas": -0.04}, "gap_eV": {"r²SCAN+rVV10": 6.31, "HSE06-D3(BJ)": 7.17}, "dipole_e_Å": -0.19}, {"state": "the saddle", "is": "a saddle", "energy_eV": 0.68, "lengths_Å": {"Si79–F114": 1.96, "O70–H115": 1.1, "F114–H115": 1.28, "Si79–O70": 1.78}, "angles_deg": {"H115–F114–Si79": 72, "O70–Si79–F114": 71, "F114–H115–O70": 132, "Si79–O70–H115": 83}, "imaginary_wavenumber_per_cm": 524, "stiff_vibrations_per_cm": [1445, 1453, 2106, 3025, 3105, 3141], "bonded_neighbours_Å": {"O70": "H115 1.10, Si72 1.71, Si79 1.78", "Si79": "O80 1.64, O68 1.74, O70 1.78, C90 1.86, F114 1.96", "F114": "Si79 1.96", "H115": "O70 1.10"}, "bader_charges_e": {"O70": -1.56, "Si79": 3.1, "F114": -0.81, "H115": 0.69, "sum over the atoms from the gas": -0.12}, "gap_eV": {"r²SCAN+rVV10": 6.35, "HSE06-D3(BJ)": 7.3}, "dipole_e_Å": -0.11}, {"state": "the path's end", "is": "a minimum", "energy_eV": -0.21, "lengths_Å": {"Si79–F114": 1.59, "O70–H115": 0.96, "F114–H115": 2.45, "Si79–O70": 3.31}, "stiff_vibrations_per_cm": [1438, 1445, 3030, 3111, 3121, 3851], "bonded_neighbours_Å": {"O70": "H115 0.96, Si72 1.65", "Si79": "F114 1.59, O80 1.64, O68 1.67, C90 1.84", "F114": "Si79 1.59", "H115": "O70 0.96"}, "bader_charges_e": {"O70": -1.45, "Si79": 3.12, "F114": -0.85, "H115": 0.65, "sum over the atoms from the gas": -0.21}, "gap_eV": {"r²SCAN+rVV10": 5.71, "HSE06-D3(BJ)": 6.53}, "dipole_e_Å": 0.15}]}, "structures": {"about": "Positions in Å of the reacting groups and the atoms that hold them, with the vacuum along +z. The minima and saddles are r²SCAN+rVV10's. The slab is periodic in its plane, so two bonded atoms may be printed a cell apart.", "the path's start": "O68 11.72 6.19 13.45; O70 9.74 6.97 15.02; Si72 8.57 5.84 14.62; Si79 11.35 6.64 15.01; O80 12.11 8.04 15.39; C90 11.95 5.42 16.26; F114 9.15 8.45 17.13; H115 9.34 8.02 16.31", "the saddle": "O68 11.76 6.26 13.59; O70 9.75 6.96 14.94; Si72 8.58 5.76 14.54; Si79 11.46 6.60 15.26; O80 12.27 8.01 15.50; C90 12.25 5.13 16.08; F114 10.57 7.00 16.96; H115 9.72 7.18 16.02", "the path's end": "O68 12.01 6.00 13.84; O70 9.24 7.38 14.66; Si72 8.40 5.96 14.56; Si79 12.23 6.24 15.48; O80 12.59 7.82 15.70; C90 13.48 5.06 16.13; F114 10.93 6.04 16.37; H115 9.39 7.75 15.54"}, "run_times": ["search for the lowest product with the learned potential PET-MAD and D3(BJ) (115 atoms): 458 s on 16 vCPUs (Intel Xeon).", "search for the step's paths with the learned potential PET-MAD and D3(BJ) (115 atoms): 2,577 s on 16 vCPUs (AMD EPYC).", "starts for a second search with the learned potential PET-MAD and D3(BJ) (115 atoms): 369 s on 8 vCPUs (AMD EPYC).", "searches for saddles and their ends with a learned potential, and not DFT (115 atoms): 47 s on one shared H100.", "single points on a second search's paths with the learned potential PET-MAD and D3(BJ) (115 atoms): 86 s on 4 vCPUs (AMD EPYC).", "first guesses at the step's saddles with the learned potential PET-MAD and D3(BJ) (115 atoms): 441 s on 16 vCPUs (AMD EPYC).", "relaxations with a learned potential, and not DFT (115 atoms): 100 s on one shared H100.", "checks of the proposed structures with the learned potential PET-MAD and D3(BJ) (115 atoms): 37 s on 8 vCPUs (AMD EPYC).", "single points of a molecule or a capped cluster in HSE06-D3(BJ), ωB97M-V, r²SCAN+rVV10, in a triple-zeta basis, in PySCF, 5 runs (2 to 16 atoms): 10 to 159 s each on 8 vCPUs (AMD EPYC).", "CCSD(T) of a molecule or a capped cluster in a triple-zeta basis, with MP2 in a quadruple-zeta one, in PySCF, 2 runs (2 to 14 atoms): 10 to 282 s each on 8 vCPUs (AMD EPYC).", "CCSD(T) of a molecule or a capped cluster in a triple-zeta basis, with MP2 in a quadruple-zeta one, in PySCF, 3 runs (16 atoms): 200 to 265 s each on 16 vCPUs (AMD EPYC, Intel Xeon)."]}